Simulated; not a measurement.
{"formula": "Ba3Bi4", "space_group": "Fdd2", "property": "orbital make-up of the electronic states", "method": {"name": "r²SCAN+rVV10, with Löwdin's projections of the states", "program": "our DFT code", "known_error": "In our tests on 61 crystals, our DFT code and VASP agreed within 0.05 eV on a centre and 1 point on a share nine times in ten, but another choice of orbitals often changes a share by 10 to 60% of itself, and typically moves a centre by 0.1 eV, or by 0.3 for an early metal's d and 0.7 for a metal's p."}, "notes": ["Our DFT code projects the states on free atoms' orbitals, made orthogonal by Löwdin's method, and our own script averages over energy, so counts and shares are approximate.", "A shell's centre is the mean energy of the middle 80% of its filled states, over all its element's atoms, and its marks are the means around their 10% and 90% points. Its count includes its share of the bonds, so a formally empty shell has one too.", "Energies are from the valence-band top, and states are counted down to −17 eV. A shell may have gaps between its marks, so its centre is a mean and needn't be a level. Weight in a distant band can pull a mark far out, and the centre too.", "The shares of the highest filled and the lowest empty state are means over any states that are degenerate with them. Those within 0.3 eV can differ, since a flatter band nearby can outweigh that state.", "The rest of the states lies in shells that aren't named, such as most elements' outer s, or in no orbital, as between the atoms. Most metals' empty p shells aren't projected on, so their neighbours' counts and shares take in part of that weight.", "The empty d shell of Ba is projected on for the shares, and not for the counts.", "The d shell of Ba is wide enough to take in part of the neighbours' states, so its weight in the filled states can be too high.", "These states are calculated without spin–orbit coupling, which would split Ba 5p and Bi 6p, and could mix or swap the make-up of the band edges.", "The remaining notes are on the crystal's structure and ground state.", "Without spin–orbit coupling, the gap in r²SCAN+rVV10 of a compound of Pb, Bi or Po can be far wider than the real one, as it is in PbTe and Bi₂Te₃.", "With spin–orbit coupling a gap in r²SCAN+rVV10 is usually too narrow, so it needn't be nearer the real one than the gap without."], "values": {"filled_shells": {"Ba 5p": {"electrons_per_atom": 6.0, "centre_eV": -13.55, "lower_mark_eV": -13.8, "upper_mark_eV": -13.2}, "Bi 6s": {"electrons_per_atom": 1.8, "centre_eV": -10.06, "lower_mark_eV": -11.7, "upper_mark_eV": -8.3}, "Bi 6p": {"electrons_per_atom": 4.1, "centre_eV": -1.5, "lower_mark_eV": -3.9, "upper_mark_eV": -0.3}}, "shares_within_0.3_eV_of_the_valence_band_top_percent": {"Bi 6p": 74, "Ba 5d": 21, "Bi 6s": 1, "the rest": 3}, "shares_within_0.3_eV_of_the_conduction_band_bottom_percent": {"Bi 6p": 47, "Ba 5d": 45, "Bi 6s": 4, "the rest": 4}, "shares_of_the_highest_filled_state_percent": {"Bi 6p": 76, "Ba 5d": 20, "Bi 6s": 2, "the rest": 3}, "shares_of_the_lowest_empty_state_percent": {"Ba 5d": 47, "Bi 6p": 45, "Bi 6s": 5, "the rest": 3}}, "structure": {"cell": {"a": 16.845, "b": 20.45, "c": 6.748}, "sites": [["Ba", "8a", 0, 0, 0], ["Ba", "16b", 0.0069, 0.1648, 0.4512], ["Bi", "16b", 0.0787, 0.3314, 0.4553], ["Bi", "16b", 0.0916, 0.4931, 0.0064]], "relaxed_in": "r²SCAN+rVV10", "starting_structure": "a guess, made by putting other elements into another crystal's structure, and relaxing or resizing it with learned potentials"}, "ground_state": {"method": "r²SCAN+rVV10", "program": "our DFT code", "energy_above_hull_meV_per_atom": 21, "magnetic_order": "none"}, "notes_on_the_results": {"notes": ["The highest energy at which Ba 5p holds most of the states is −13.37 eV, and the next band begins 1.65 eV above that.", "The remaining notes are on the crystal's structure and ground state.", "Another structure of this formula, one from Alexandria in space group Cmcm, lies 7 meV per atom below the crystal.", "Spin–orbit coupling takes the ground state's density of states at the Fermi level from 0.00 to 0.04 per eV per atom."]}, "run_times": {"this_property": ["Our DFT code, r²SCAN+rVV10 single point with density of states, 2 runs (14 atoms, 5×5×5 k-mesh, 10×10×10 k-mesh for the density of states): 3.7 to 4.8 min each on 16 vCPUs (Intel Xeon).", "Of these, the runs added for the analysis of the shells (methods run: r²SCAN+rVV10) used 77 vCPU-minutes.", "Of these, the runs added for the analysis of the band edges (methods run: r²SCAN+rVV10) used 60 vCPU-minutes.", "A calculation may also rest on runs that weren't added for it."]}}